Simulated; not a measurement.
{"material": "TiAl(101) on LiGaO₂(010) (β-NaFeO₂ structure)", "family": "metal films on ceramics with which they would react", "design": {"metal": "TiAl(101)", "substrate": "LiGaO2(010)"}, "interface": "TiAl(101) on LiGaO₂(010) (β-NaFeO₂ structure)", "metal_structure": "L1₀", "model": "A clean film on a clean face, at 0 K. It is strained to a common cell with at least six of its atoms to a layer, and never to a smaller one or a multiple of that, even where the two lattices match, so it usually meets the face at many different sites. The work of adhesion is the work to part them, or twice the metal's surface energy if that is less. The contact angle follows from it by the Young–Dupré equation.", "method": "r²SCAN+rVV10 with PAW at 450 eV, in the DFT code. The learned potential PET-MAD searched for the face's reconstruction and the film's placing, and DFT relaxed the lowest that it found, with the ceramic's lower half held and the film's outer layers rigid. There is no dipole correction. Each material's crystal and surface energy, and an insulator's band edges, were calculated once beforehand, and aren't among this design's timed runs.", "check_against_measurements": {"summary": "This method failed its check. On 45 pairs that would react, changes in the work of adhesion were 1.3 J/m² from those of liquid drops, mostly read at second hand, where 0.45 was allowed and predicting none gives 0.94. Under half of the large changes had the right sign. The drops' works were divided by 0.78, for temperature. A real drop lies on the products of its reaction, while this film lies on the unreacted crystal. The angle was not scored, and the height and any barrier are unchecked.", "properties": {}}, "warnings": ["A barrier below about 1 eV may be no barrier at all, since r²SCAN's Fermi level stops near its own conduction edge, which lies up to 0.8 eV below HSE06's.", "The film is perfectly ordered, and none of its elements is let gather at a face. Its contact angle is only formal."], "work_of_adhesion_J_per_m2": 2.11, "work_to_part_J_per_m2": 2.11, "work_to_part_before_sides_relax_J_per_m2": 3.96, "work_to_part_by_PET_MAD_J_per_m2": 1.84, "given_back_as_sides_relax_J_per_m2": {"film": 0.82, "ceramic": 1.02}, "contact_angle_degrees": 88, "metal_surface_energy_J_per_m2": 2.05, "ceramic_surface_energy_mean_of_both_faces_J_per_m2": 1.57, "first_layer_above_highest_ceramic_atom_angstrom": 1.99, "first_layer_to_nearest_ceramic_atom": {"Al–O": {"least_angstrom": 1.82, "mean_angstrom": 2.99, "film_atoms": 4, "film_atoms_near_the_least": 1, "near_means_within_angstrom": 0.35}, "Al–Ga": {"least_angstrom": 2.48, "mean_angstrom": 3.13, "film_atoms": 4, "film_atoms_near_the_least": 2, "near_means_within_angstrom": 0.35}, "Al–Li": {"least_angstrom": 2.77, "mean_angstrom": 3.2, "film_atoms": 4, "film_atoms_near_the_least": 3, "near_means_within_angstrom": 0.35}, "Ti–O": {"least_angstrom": 1.88, "mean_angstrom": 2.39, "film_atoms": 4, "film_atoms_near_the_least": 3, "near_means_within_angstrom": 0.35}, "Ti–Ga": {"least_angstrom": 2.54, "mean_angstrom": 2.74, "film_atoms": 4, "film_atoms_near_the_least": 4, "near_means_within_angstrom": 0.35}, "Ti–Li": {"least_angstrom": 2.79, "mean_angstrom": 3.32, "film_atoms": 4, "film_atoms_near_the_least": 2, "near_means_within_angstrom": 0.35}}, "in_the_top_angstrom_of_a_cell_of_the_bare_face": "2 O, 1 Li and 1 Ga", "area_angstrom2": 53.6, "film_principal_strains": [0.0227, -0.0537], "angle_as_laid_between_film_shortest_in_plane_bond_and_face_shortest_repeat_degrees": 28.3, "k_mesh": [5, 3, 1], "electron_barrier_with_HSE06_edges_eV": 0.94, "ceramic_HSE06_gap_on_its_mesh_eV": 5.12, "barrier_range_over_the_middle_atoms_eV": 0.25, "barrier_definition": "The bulk's HSE06 conduction edge, lined up on the electrostatic potential at the slab's middle atoms, less the slab's r²SCAN+rVV10 Fermi level. The range is the span of those atoms' line-ups. That span is between single sites of a thin, relaxed slab, and isn't the mean's error. In 173 test designs the innermost atoms alone moved the mean by at most about 0.25 eV.", "bulk_HSE06_and_r2SCAN_edges_seconds_on_16_CPUs": 58, "crystals": ["LiGaO₂ is indexed in Pna21, with a = 5.373 Å, b = 6.331 Å, c = 4.986 Å, as DFT relaxed it. It started from the Crystallography Open Database's entry 1526802, which PET-MAD relaxed first.", "TiAl is indexed in P4/mmm, with a = 2.806 Å, c = 4.057 Å, as DFT relaxed it. It started from the Materials Project's entry mp-1953, which PET-MAD relaxed first."], "structure_relaxed_by_PET_MAD": {"cell_angstrom": [[0.0, 5.373, 0.0], [-9.973, 0.0, 0.0], [0.0, 0.0, 31.492]], "elements": ["O", "O", "Ga", "Ga", "Li", "Li", "O", "O", "O", "O", "Li", "Li", "Ga", "Ga", "O", "O", "O", "O", "Ga", "Ga", "Li", "Li", "O", "O", "O", "O", "Li", "Li", "Ga", "Ga", "O", "O", "O", "O", "Ga", "Ga", "Li", "Li", "O", "O", "O", "O", "Li", "Li", "Ga", "Ga", "O", "O", "O", "O", "Ga", "Ga", "Li", "Li", "O", "O", "O", "O", "Li", "Li", "Ga", "Ga", "O", "O", "Ti", "Ti", "Ti", "Ti", "Al", "Al", "Al", "Al", "Ti", "Ti", "Ti", "Ti", "Al", "Al", "Al", "Al", "Ti", "Ti", "Ti", "Ti", "Al", "Al", "Al", "Al", "Ti", "Ti", "Ti", "Ti", "Al", "Al", "Al", "Al"], "positions_angstrom": [[-4.338, 4.988, 5.5], [-9.324, 4.988, 5.5], [-5.042, 3.453, 5.855], [-0.056, 3.453, 5.855], [-2.515, 4.929, 5.558], [-7.501, 4.929, 5.558], [-1.803, 3.11, 5.654], [-6.789, 3.11, 5.654], [-4.309, 2.325, 7.083], [-9.296, 2.325, 7.083], [-4.926, 0.525, 7.061], [-9.912, 0.525, 7.061], [-2.461, 2.236, 7.132], [-7.447, 2.236, 7.132], [-1.905, 0.49, 7.204], [-6.891, 0.49, 7.204], [-1.908, 3.174, 8.642], [-6.894, 3.174, 8.642], [-2.466, 4.931, 8.702], [-7.452, 4.931, 8.702], [-4.935, 3.132, 8.771], [-9.921, 3.132, 8.771], [-4.318, 5.002, 8.779], [-9.304, 5.002, 8.779], [-1.822, 0.38, 10.229], [-6.808, 0.38, 10.229], [-2.443, 2.248, 10.294], [-7.429, 2.248, 10.294], [-4.957, 0.447, 10.305], [-9.943, 0.447, 10.305], [-4.407, 2.203, 10.372], [-9.393, 2.203, 10.372], [-4.428, 4.901, 11.838], [-9.398, 4.902, 11.836], [-4.952, 3.133, 11.873], [-9.938, 3.139, 11.87], [-2.454, 4.969, 11.882], [-7.429, 4.903, 11.861], [-1.818, 3.105, 11.954], [-6.806, 3.034, 11.971], [-4.314, 2.324, 13.416], [-9.315, 2.309, 13.416], [-4.928, 0.438, 13.51], [-9.949, 0.453, 13.475], [-2.467, 2.314, 13.47], [-7.471, 2.169, 13.444], [-1.918, 0.557, 13.593], [-6.928, 0.412, 13.593], [-1.885, 3.275, 14.972], [-6.93, 3.06, 14.984], [-2.456, 5.022, 15.094], [-7.506, 4.794, 15.023], [-4.967, 3.113, 15.069], [-9.925, 3.093, 15.129], [-4.299, 4.982, 15.194], [-9.345, 4.985, 15.215], [-1.804, 0.614, 16.608], [-6.824, 0.055, 16.644], [-2.592, 2.356, 16.389], [-7.279, 1.995, 16.538], [-4.797, 0.272, 16.867], [0.078, 0.361, 16.804], [-4.481, 2.15, 16.658], [-9.217, 2.159, 16.806], [-6.865, 4.526, 18.391], [-4.441, 5.201, 19.365], [-9.335, 2.404, 18.646], [-11.97, 6.291, 18.737], [-4.462, 2.619, 18.417], [-11.979, 3.608, 19.054], [-6.75, 7.098, 19.325], [-9.516, 5.03, 19.175], [-5.439, 6.289, 21.536], [-13.03, 2.3, 21.259], [-7.88, 5.092, 21.254], [-10.459, 3.685, 21.356], [-5.543, 3.585, 21.233], [-12.841, 5.015, 21.396], [-8.044, 2.394, 21.433], [-10.446, 6.389, 21.291], [-6.361, 2.318, 23.684], [-13.841, 3.661, 23.684], [-8.854, 6.348, 23.684], [-11.348, 5.004, 23.684], [-6.361, 5.004, 23.684], [-13.841, 6.348, 23.684], [-8.854, 3.661, 23.684], [-11.347, 2.318, 23.684], [-7.168, 3.622, 25.992], [-4.675, 4.965, 25.992], [-9.661, 2.279, 25.992], [-12.154, 6.308, 25.992], [-4.675, 2.279, 25.992], [-12.154, 3.622, 25.992], [-7.168, 6.308, 25.992], [-9.661, 4.965, 25.992]]}, "structure_relaxed_by_DFT": {"cell_angstrom": [[0.0, 5.373, 0.0], [-9.973, 0.0, 0.0], [0.0, 0.0, 31.492]], "elements": ["O", "O", "Ga", "Ga", "Li", "Li", "O", "O", "O", "O", "Li", "Li", "Ga", "Ga", "O", "O", "O", "O", "Ga", "Ga", "Li", "Li", "O", "O", "O", "O", "Li", "Li", "Ga", "Ga", "O", "O", "O", "O", "Ga", "Ga", "Li", "Li", "O", "O", "O", "O", "Li", "Li", "Ga", "Ga", "O", "O", "O", "O", "Ga", "Ga", "Li", "Li", "O", "O", "O", "O", "Li", "Li", "Ga", "Ga", "O", "O", "Ti", "Ti", "Ti", "Ti", "Al", "Al", "Al", "Al", "Ti", "Ti", "Ti", "Ti", "Al", "Al", "Al", "Al", "Ti", "Ti", "Ti", "Ti", "Al", "Al", "Al", "Al", "Ti", "Ti", "Ti", "Ti", "Al", "Al", "Al", "Al"], "positions_angstrom": [[-4.338, 4.988, 5.5], [-9.324, 4.988, 5.5], [-5.042, 3.453, 5.855], [-0.056, 3.453, 5.855], [-2.515, 4.929, 5.558], [-7.501, 4.929, 5.558], [-1.803, 3.11, 5.654], [-6.789, 3.11, 5.654], [-4.309, 2.325, 7.083], [-9.296, 2.325, 7.083], [-4.926, 0.525, 7.061], [-9.912, 0.525, 7.061], [-2.461, 2.236, 7.132], [-7.447, 2.236, 7.132], [-1.905, 0.49, 7.204], [-6.891, 0.49, 7.204], [-1.908, 3.174, 8.642], [-6.894, 3.174, 8.642], [-2.466, 4.931, 8.702], [-7.452, 4.931, 8.702], [-4.935, 3.132, 8.771], [-9.921, 3.132, 8.771], [-4.318, 5.002, 8.779], [-9.304, 5.002, 8.779], [-1.822, 0.38, 10.229], [-6.808, 0.38, 10.229], [-2.443, 2.248, 10.294], [-7.429, 2.248, 10.294], [-4.957, 0.447, 10.305], [-9.943, 0.447, 10.305], [-4.407, 2.203, 10.372], [-9.393, 2.203, 10.372], [-4.424, 4.896, 11.821], [-9.388, 4.894, 11.816], [-4.958, 3.134, 11.878], [-9.943, 3.139, 11.875], [-2.452, 4.971, 11.894], [-7.423, 4.894, 11.874], [-1.822, 3.105, 11.929], [-6.81, 3.02, 11.946], [-4.307, 2.322, 13.397], [-9.313, 2.295, 13.394], [-4.927, 0.44, 13.527], [-9.943, 0.437, 13.488], [-2.459, 2.313, 13.459], [-7.47, 2.147, 13.429], [-1.911, 0.558, 13.555], [-6.919, 0.396, 13.573], [-1.866, 3.286, 14.931], [-6.909, 3.047, 14.935], [-2.447, 5.029, 15.072], [-7.499, 4.776, 15.018], [-4.956, 3.127, 15.063], [-9.908, 3.08, 15.141], [-4.282, 4.99, 15.169], [-9.336, 4.972, 15.17], [-1.788, 0.64, 16.547], [-6.813, 0.015, 16.625], [-2.574, 2.392, 16.371], [-7.249, 1.976, 16.492], [-4.76, 0.272, 16.863], [0.119, 0.35, 16.788], [-4.47, 2.167, 16.618], [-9.185, 2.155, 16.75], [-6.827, 4.484, 18.383], [-4.419, 5.193, 19.34], [-9.337, 2.389, 18.607], [-11.958, 6.23, 18.62], [-4.464, 2.614, 18.379], [-11.982, 3.574, 19.052], [-6.754, 7.055, 19.292], [-9.51, 4.989, 19.134], [-5.43, 6.285, 21.509], [-13.036, 2.277, 21.202], [-7.889, 5.105, 21.227], [-10.457, 3.708, 21.334], [-5.53, 3.584, 21.185], [-12.835, 4.993, 21.362], [-8.033, 2.404, 21.383], [-10.452, 6.394, 21.233], [-6.362, 2.32, 23.634], [-13.841, 3.663, 23.634], [-8.855, 6.35, 23.634], [-11.348, 5.006, 23.634], [-6.362, 5.006, 23.634], [-13.841, 6.35, 23.634], [-8.855, 3.663, 23.634], [-11.348, 2.32, 23.634], [-7.168, 3.624, 25.942], [-4.675, 4.967, 25.942], [-9.662, 2.281, 25.942], [-12.155, 6.31, 25.942], [-4.675, 2.281, 25.942], [-12.155, 3.624, 25.942], [-7.168, 6.31, 25.942], [-9.662, 4.967, 25.942]]}, "notes_on_the_results": {"warnings": ["By PET-MAD's energies of known phases, these two would react, by 0.54 eV an atom. This is their contact before any new phase has grown."]}, "run_times": ["search of a film's placings with PET-MAD (96 atoms): 99 s on 16 vCPUs (AMD EPYC).", "r²SCAN+rVV10 relaxation of a slab, 5 runs (32 to 96 atoms): 38 to 621 s each on 16 vCPUs (Intel Xeon).", "r²SCAN+rVV10 levels of a slab (96 atoms): 77 s on 16 vCPUs (Intel Xeon)."]}